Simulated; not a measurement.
{"formula": "LiAl2(OH)6Cl", "space_group": "P6_3/mcm", "property": "relaxed structure and formation energy", "method": {"name": "r²SCAN+rVV10", "program": "dft", "known_error": "On layered crystals in our tests, it missed measured formation enthalpies by 0.08 eV per atom and volumes by 1.9% on average. Its competing phases and elements may have used any of our builds. Put on one zero, their energies agreed within 0.13 meV per atom in nine of ten, but about one magnetic run in fifty ended in another state."}, "notes": ["A learned potential took the relaxation's first steps, and DFT finished it. No distortion of lower symmetry was looked for, except any that an order of spins or orbitals brings, so the crystal may be unstable against one.", "The hull is built from a list of measured and predicted phases of these elements, in the same method. Most of those were relaxed by a learned potential and then loosely by DFT, which in a few left the potential's cell as it was.", "The formation energy leaves out zero-point energy, which matters with so much hydrogen.", "Our list of phases has no other structure of this formula, so none was compared.", "The gap in r²SCAN+rVV10 is typically 20 to 30% too narrow, by our tests."], "caution": "Some of these results are doubtful; see the notes after them.", "values": {"formation_energy_eV_per_atom": -1.956, "energy_above_hull_meV_per_atom": 0, "cohesive_energy_eV_per_atom": 4.55, "band_gap_eV": 5.64, "density_g_per_cm3": 2.08, "volume_Å3_per_atom": 9.91, "magnetic_order": "none", "dimensions_of_bonding": 2, "is_polar": false, "nearest_neighbours_Å": {"O–H": 0.97, "Al–O": 1.89, "Li–O": 2.1, "H–Cl": 2.29}, "neighbours": {"Li": "6 O at 2.10 Å [LiO₆ octahedron, angles 80 to 100°]", "Al": "6 O at 1.89 Å [AlO₆ octahedron, angles 78 to 96°]", "O": "1 H at 0.97 Å, 2 Al at 1.89 Å and 1 Li at 2.10 Å", "H": "1 O at 0.97 Å, facing 1 Cl at 2.29 Å (O–H···Cl 153°)", "Cl": "6 H at 2.29 Å"}, "shortest_distances_of_other_pairs_Å": {"Li–Al": 2.93, "Al–Al": 2.93}, "lowest_mixture_of_other_formulas": [{"formula": "Al(OH)3", "space_group": "P2_12_12_1", "share_of_atoms": 0.438, "formation_energy_eV_per_atom": -1.926, "structure_is_from": "the Materials Project"}, {"formula": "LiCl·H2O", "space_group": "Cmcm", "share_of_atoms": 0.312, "formation_energy_eV_per_atom": -1.515, "structure_is_from": "the Materials Project"}, {"formula": "AlO(OH)", "space_group": "Pnma", "share_of_atoms": 0.25, "formation_energy_eV_per_atom": -2.55, "structure_is_from": "the Materials Project"}], "energy_above_that_mixture_meV_per_atom": -3}, "structure": {"cell": {"a": 5.077, "c": 14.2}, "sites": [["Li", "2b", 0, 0, 0], ["Al", "4d", "1/3", "2/3", 0], ["O", "12k", 0.3656, 0, 0.0684], ["H", "12k", 0.3119, 0, 0.1338], ["Cl", "2a", 0, 0, 0.25]], "relaxed_in": "r²SCAN+rVV10", "before_relaxation": {"source": "a calculated one from the Materials Project", "space_group": "P6_3/mcm", "cell": {"a": 5.16, "c": 14.285}, "sites": [["Li", "2b", 0, 0, 0], ["Al", "4d", "1/3", "2/3", 0], ["O", "12k", 0.3679, 0, 0.0678], ["H", "12k", 0.3113, 0, 0.1333], ["Cl", "2a", 0, 0, 0.25]]}}, "notes_on_the_results": {"notes": ["Through its 6 O, Li shares edges with 6 Al. Through its 6 O, Al shares edges with 3 Li and 3 Al. That count leaves out Cl.", "The strongest bonds, judged by their lengths, form layers and single Cl atoms, and the shortest contact between those is H–Cl at 2.29 Å. Between atoms other than H it is O–Cl at 3.18 Å.", "The formation energy is relative to bcc Li, fcc Al, O₂ molecules, H₂ molecules and Cl₂ molecules.", "The Al(OH)₃ in the mixture lies 12 meV per atom below a measured form, which is in space group P2_1/c (COD 1200016).", "The relaxed crystal is itself among the listed phases, one from the Materials Project, and the Materials Project or the COD lists a sample in its space group.", "No moments survive from a start with parallel spins.", "Whether the band gap is direct is left open, since the calculated cell is nearly 3 copies of a smaller one, whose bands it folds together."]}, "run_times": {"relaxation_and_ground_state": ["The learned potential PET-MAD, first guess at the structure, which DFT may not use (32 atoms): 9 s on 4 vCPUs (AMD EPYC).", "r²SCAN+rVV10 single point (32 atoms, 50 k-points, spin-polarised): 8 s on 16 vCPUs (Intel Xeon).", "r²SCAN+rVV10 relaxation, 2 runs (32 atoms): 6 s (192 k-points, 2 steps) and 8 s (50 k-points, 9 steps) on 16 vCPUs (AMD EPYC).", "r²SCAN+rVV10 single point with band energies, 2 runs (32 atoms, 50 k-points): 5 s (bands at 12 k-points) and 6 s (bands at 38 k-points) on 16 vCPUs (AMD EPYC).", "Together these used 9.4 vCPU-minutes."]}}